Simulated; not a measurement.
{"formula": "Au6Ga2Sn", "space_group": "C2/m", "property": "Bader charges", "method": {"name": "r²SCAN, with Bader's analysis of the density", "program": "our DFT code", "known_error": "In our tests on over 100 crystals, our DFT code's and VASP's mean charges of an element differed by 0.01 e in the median, and by about 0.3 e at most, in perchlorates, where our DFT code's match a calculation with all the electrons."}, "notes": ["Sites are numbered by element in the order of the structure's list, and are given only where an element's atoms differ by 0.05 e or more.", "A Bader charge is not an oxidation state: in a salt it's usually smaller, and in an alloy it also counts how the atoms share the space.", "Our own script averages the atoms' charges, and gives any maximum of the density on a bond between two like atoms of a non-metal or metalloid to those atoms.", "Electrons between the atoms, as in an electride, count as an atom's unless the density has a maximum there.", "The values leave out spin–orbit coupling."], "structure": {"cell": {"a": 8.173, "b": 4.613, "c": 9.316, "beta": 100.02}, "sites": [["Au", "4i", 0.098, 0, 0.7138], ["Au", "4i", 0.3511, 0, 0.0883], ["Au", "4i", 0.4079, 0, 0.6217], ["Ga", "4i", 0.2428, 0, 0.3518], ["Sn", "2a", 0, 0, 0]], "relaxed_in": "r²SCAN", "starting_structure": "a calculated one from the Alexandria database"}, "values": {"mean_charges_e": {"Au": -0.4, "Ga": 0.76, "Sn": 0.86}, "charges_of_unlike_sites_e": {"Au1": -0.34, "Au2": -0.43, "Au3": -0.42}, "mean_basin_volumes_Å3": {"Au": 21.5, "Ga": 13.0, "Sn": 18.1}}, "ground_state": {"method": "r²SCAN", "program": "our DFT code", "energy_above_hull_meV_per_atom": 56, "magnetic_order": "none"}, "run_times": {"this_property": ["Our DFT code, r²SCAN single point with Bader charges (9 atoms, 540 k-points): 16 s on 16 vCPUs (AMD EPYC)."]}}